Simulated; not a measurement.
{"formula": "As2O3", "space_group": "P2_1/c", "property": "relaxed structure and ground state", "method": {"name": "optB88-vdW", "program": "VASP 6.6.1", "in_general": "The crystal is relaxed with density functional theory in VASP, a plane-wave PAW code, using optB88-vdW, a nonlocal van der Waals functional, with spin. DFT starts from a learned potential's guess (PET-MAD or PET-OMat) where that lies near the starting structure, and from the starting structure too where the guess goes far. A few collinear magnetic orders are tried wherever a moment survives, and the relaxation keeps the starting symmetry unless such an order lowers it. All this is at 0 K, for perfectly ordered crystals, without zero-point energy, spin–orbit coupling or a Hubbard U. VASP gives the energies, forces and stresses, and our own optimiser moves the atoms and the cell, with the stress corrected for the finite cutoff."}, "structure": {"cell": {"a": 4.553, "b": 12.921, "c": 6.789, "beta": 127.23}, "sites": [["As", "4e", 0.1357, 0.1491, 0.1361], ["As", "4e", 0.2725, 0.0975, 0.7333], ["O", "4e", 0.0206, 0.5989, 0.6679], ["O", "4e", 0.1229, 0.2154, 0.5537], ["O", "4e", 0.334, 0.6401, 0.4595]], "relaxed_in": "optB88-vdW", "starting_structure": "a measured one from the Crystallography Open Database", "before_relaxation": {"space_group": "P2_1/c", "cell": {"a": 4.53, "b": 12.99, "c": 6.698, "beta": 128.56}, "sites": [["As", "4e", 0.1459, 0.1496, 0.1416], ["As", "4e", 0.2846, 0.1017, 0.7423], ["O", "4e", 0.01, 0.6025, 0.6613], ["O", "4e", 0.1271, 0.219, 0.5647], ["O", "4e", 0.3156, 0.6381, 0.4608]]}}, "values": {"volume_Å3_per_atom": 15.9, "density_g_per_cm3": 4.13, "formation_energy_eV_per_atom": -1.316, "band_gap_eV": 3.81, "least_direct_gap_eV": 3.9, "magnetic_order": "none"}, "measured": ["Measured at an unlisted temperature: a = 4.530 Å, b = 12.990 Å, c = 6.698 Å and β = 128.56° (Pertlik, Monatshefte für Chemie - Chemical Monthly, 1978; COD 9009693). The relaxed volume is 3.2% larger. In the measured cell, the relaxed fractional coordinates put every atom within 0.10 Å of its measured place."], "notes_on_the_results": {"notes": ["Relaxed As₂O₃: space group P2_1/c, 20 atoms in the primitive cell, 15.90 Å³ per atom, 4.13 g/cm³", "Neighbours: As1 has 3 O (1 at 1.82, 1 at 1.83 and 1 at 1.85 Å) [AsO₃ trigonal pyramid]. As2 has 3 O (1 at 1.81, 1 at 1.82 and 1 at 1.83 Å) [AsO₃ trigonal pyramid]. O1 has 2 As at 1.82 and 1.85 Å (123° apart). O2 has 2 As at 1.81 and 1.83 Å (132° apart). O3 has 2 As at 1.82 and 1.83 Å (124° apart).", "The strongest bonds, judged by their lengths, form layers, and the shortest contact between those is As–O at 3.28 Å.", "Formation energy: −1.316 eV per atom, from grey As (space group R-3m) and O₂ molecules.", "Magnetism: no moments survive from a start with parallel spins.", "Band gap (optB88-vdW): 3.81 eV, indirect, from a point near k = (0.07, 0.08, 0.01) to a point near k = (0.38, 0, −0.63). The least direct gap is 3.90 eV, at a point near k = (0.31, 0, −0.58). Here k is in the reciprocal axes of the conventional cell."]}, "run_times": {"this_calculation": ["VASP, optB88-vdW single point (20 atoms, 16 k-points, spin-polarised, light settings): 99 s on 32 vCPUs (Intel Xeon).", "The learned potential PET-OMat, finite-difference Hessian to precondition DFT's relaxation, 2 runs (20 atoms): 12 to 13 s each on 4 vCPUs (AMD EPYC).", "VASP, optB88-vdW relaxation, 2 runs (20 atoms): 4.4 min (72 k-points, 3 steps) and 5.0 min (16 k-points, 6 steps) on 32 vCPUs (Intel Xeon).", "VASP, optB88-vdW single point with band energies (20 atoms, 30 k-points, bands at 148 k-points): 4.1 min on 32 vCPUs (AMD EPYC).", "Together these used 8.1 vCPU-hours."]}}